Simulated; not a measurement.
{"film": "amorphous In–Ga oxide (In:Ga = 1:5)", "defect": "a proton", "series": "Protons in whole cells of amorphous In–Ga–Zn oxides, from film to film", "method": "Plane-wave PAW DFT in our DFT code, at the one k-point (¼, ¼, ¼) and at the film's own fixed lattice. r²SCAN found the structures, with the middle of a smooth cutoff at 330 eV in the searches and then at 540 eV. HSE06, DD-PBE0 and HISS are single points at those structures, at 510 eV. DD-PBE0 has 1/ε∞ = 0.298 of exact exchange, by the film's calculated ε∞, and HISS is a double range-separated hybrid. An even number of electrons was relaxed without spin, and then tested for a lower magnetic state in r²SCAN, but not in the hybrids. \"HSE06, relaxed\" has each structure converged again in HSE06. The search alone was at the k-point (½, ½, ½). A site is named by the metals about its O in the perfect film. The proton was relaxed from three starts on every O, and from more on the lower ones, with no anneal of the film. The hydride was relaxed in holes throughout the cell, and again about the lowest. A minimum or a hop wasn't kept if its atoms that move over 0.5 Å are 20 or more, and form a chain across the cell, and so join their own images. A glass can relax for good when it's disturbed. So at low or limiting minima the defect was undone and the film relaxed, and any gain of over 0.05 eV was added back there, and at each minimum that is nearer to that film than to the first. That test can miss a gain, so a low site may still owe some of its depth to one. It can also find a gain that a form hadn't taken, which puts that form too high. At −1, H was also searched throughout the cell as a hydroxyl beside two electrons that metals trap, mostly by drawing two metals together as the O between them made way. That search was at (¼, ¼, ¼), and passed over any form whose undoing left the glass itself lower. Each such form has its own correction for images. It had no hops, so how fast it arises is unknown. The table's energies are r²SCAN single points at 540 eV on the search's structures. An O's lowest minimum may also be one that the search for hops came upon, and the low sites were searched hardest. The cell's lowest were relaxed again at 540 eV. A linear fit of ours, of the hybrids' energies to interatomic distances, then picked any further minima of charge +1 that a hybrid might put under the lowest, and up to three of those were converged too. One was passed over if it lay in another relaxed film, or if its own or a neighbour's undoing showed a gain in r²SCAN, or by that fit one of over half its depth in a hybrid. No value is the fit's. A formation energy has the Fermi level at the same method's conduction edge, with the atoms at rest, counts O from ½O₂ and H from ½H₂, and has Kumagai and Oba's correction for a charge's images, as the mean over the cell's converged structures at that charge. The level is the Fermi level at which the lowest forms that were found at the two charges tie, wherever they lie in the cell. It's counted from that edge, so one in the gap is negative. Lengths, charges and harmonic wavenumbers are r²SCAN's. In, Ga and Zn count as bonded to O within 2.65, 2.35 and 2.5 Å, and to H within 2.45, 2.2 and 2.25. A bond to O is broken or made if it passes that by 0.15 Å on both sides.", "film's_making": "The film is modelled by 8 cubic, periodic and stoichiometric cells of 180 atoms, with no surface and no hydrogen of their own. A learned potential cooled each from a melt, at 10 K/ps from 1,900 to 700 K, at no pressure. r²SCAN relaxed the cells to zero pressure, though a cube keeps a shear stress of about 1 GPa, and aged them: it put a vacancy (neutral, and +2) or a proton at each O, or a hydride beside each metal atom, relaxed, undid that and relaxed again, and kept any form that was over 0.04 eV lower with no O–O or metal–metal bond. A wider search can still find lower ones. A sputtered or ALD film isn't made so, and its structure may differ.", "known_errors": "In six cells of different compositions, r²SCAN's search for the proton went on with more starts at every O and about 70% more hops, which lowered the lowest site in one, by 0.06 eV. An anneal by a learned potential, of 32 ps at up to 900 K, then led to a deeper site in two, by 0.12 and 0.18 eV (9 and 15% of the long-range barrier), or in all six, by up to 0.5, if changes that span the cell count. None of those cells was of lowered density. Some of a site's depth in a hybrid may be a gain of the film's that r²SCAN lacks. The remaining tests were of defects at single sites in such films. Forms in five compositions were relaxed again in cells eight times as large, in r²SCAN at the lower cutoff and with no new search. Some bare vacancies then gave their electrons to the band, and fell by 0.4 to 1.5 eV (30% of r²SCAN's gap or more), so the small cell can hold forms that a film wouldn't. They were all three neutral ones whose filled level lay within 0.3 eV of the conduction edge, three of 13 from there to 0.7, and seven of nine at +1 within 0.6, but none of 13 deeper forms. With electrons kept at the defect, 39 levels moved by 0.05 eV (root mean square; 4% of that gap), and 81 formation energies by 0.06, but 20 others, in which more than five atoms move over 0.5 Å, by 0.18 (15%). At the same structures, 16 r²SCAN levels differed in VASP by 0.04 eV, and 40 formation energies by 0.07 (root mean squares; 3 and 5% of the gap). From each method's conduction edge, 29 levels lay on average 0.57 eV higher in r²SCAN than in the RPA with G₀W₀'s edge, and 0.40 higher in HSE06 (19 and 14% of G₀W₀'s gap). DD-PBE0's and HISS's differed from the RPA's by 2 and 5% of it (root mean squares), though their gaps are 17% wider. Those tests were made before the hydroxyl was searched at −1. With about twice the starts its energy stayed within 0.05 eV at 17 of 24 sites, fell at six, by up to 0.3 eV (about 25% of r²SCAN's gap), and rose at one, by 0.4. A site then also starts from the whole cell's other minima, which lowered about one in eight, by a median of 0.3 eV and up to 1.2. Others may be missed by as much. In cells eight times as large, 20 forms with two electrons trapped beside one H were relaxed again too. Five of the nine whose filled level lay over r²SCAN's conduction edge or within 0.3 eV of it gave them to the band, but none of 11 deeper ones. With their electrons kept, their levels moved by 0.05 eV (root mean square; 3% of r²SCAN's gap). With the hydroxyl, 13 r²SCAN levels differed in VASP by 0.02 eV (2% of the gap), and 11 lay on average 0.57 eV over the RPA's, HSE06's 0.36 over, DD-PBE0's 0.04 under and HISS's 0.06 over (19, 12, 1 and 2% of G₀W₀'s gap). The correction for images puts its whole charge at the H, which by a model of two point charges lowers its level by about 0.02 eV.", "lab_check": "We found no measured thermodynamic level or formation energy of this defect in an amorphous film, so those and their trends with composition are unchecked. r²SCAN and HSE06 make H a shallow donor in crystalline ZnO, In₂O₃ and β-Ga₂O₃, as H or muonium is observed to be, while DD-PBE0 and HISS put its (+1/−1) level 0.3 eV under β-Ga₂O₃'s conduction edge. In dense amorphous InGaZnO₄ each method makes the lowest H⁺ stabler than the lowest H⁻ up to the conduction edge, in all eight cells, and in HSE06 no neutral atom was stable at any of 58 sites, as measured carriers and muons imply. A hydroxyl beside two trapped electrons, which was searched after that check, is stabler than the cell's lowest H⁺ at the edge in one of them in DD-PBE0 and HISS, and in none in r²SCAN or HSE06. With no bar set, H⁻'s filled level there (at the 50 or so sites where it stood out from the valence band) was on average 27% shallower in HSE06 than a measured state that grows with H but may be OH's, and 3 to 6% deeper in HISS and DD-PBE0. Five of hydrogen's harmonic wavenumbers in crystalline ZnO and In₂O₃ were 5.3% from measured ones in r²SCAN (root mean square, with the stretches' anharmonicity taken out), which just misses our bar of 5%. HSE06's gap of amorphous InGaZnO₄ is 21% under measured ones, and DD-PBE0's and HISS's are 8 to 9% over.", "cell": {"name": "cell 5", "atoms": "In12 Ga60 O108", "side_Å": 12.96, "film's_density_g/cm³": 5.5, "defects_per_cm³": "5e+20"}, "table_in_r²SCAN": {"columns": "the O and its metals; and at its lowest minimum, H's distances to that O and to the next in Å, the furthest move of an atom of the film in Å, and the energy. Energies are in eV, over the table's lowest.", "rows": ["72 Ga3 0.987 1.68 0.5 0.40", "73 InGa2 1.042 1.47 0.5 0.86", "74 In2Ga2 1.003 1.80 0.5 1.46", "75 Ga3 1.026 1.56 0.3 1.35", "76 In2Ga 0.974 2.19 1.1 0.56", "77 InGa2 0.978 1.70 0.9 0.20", "78 Ga3 0.975 2.02 0.5 1.32", "79 In3Ga 0.970 2.32 1.2 0.00", "80 Ga3 0.976 2.19 0.7 0.98", "81 In2Ga 0.972 2.33 0.3 0.53", "82 Ga3 1.032 1.64 0.5 1.34", "84 Ga3 0.985 2.21 0.5 1.01", "85 Ga3 0.968 2.40 0.7 0.82", "86 Ga3 0.980 2.12 0.8 0.92", "87 Ga3 1.048 1.43 0.4 0.42", "88 Ga3 0.990 1.77 0.6 1.00", "89 Ga3 0.981 2.08 0.8 0.71", "90 Ga3 1.018 1.60 0.6 1.17", "91 InGa2 1.034 1.49 0.4 0.82", "92 InGa2 1.011 1.60 0.6 0.79", "93 InGa2 0.966 2.38 1.0 0.78", "94 InGa2 0.985 1.75 0.3 0.78", "95 Ga4 0.976 2.04 1.5 0.95", "96 InGa2 0.994 1.68 0.5 0.25", "97 Ga3 0.978 2.06 0.3 1.01", "98 InGa2 0.972 2.30 1.0 0.61", "99 InGa2 0.974 2.42 0.3 1.08", "100 Ga4 1.009 1.51 0.5 0.73", "101 Ga3 1.024 1.51 1.2 0.54", "102 Ga3 0.992 1.77 0.4 0.61", "103 Ga3 1.008 1.69 0.3 1.43", "104 Ga3 0.982 1.96 0.9 0.79", "105 InGa2 1.036 1.43 0.9 0.66", "106 In2Ga 0.987 1.80 0.3 0.94", "107 InGa2 0.994 1.71 0.8 0.48", "108 Ga3 1.012 1.48 0.5 0.53", "109 In2Ga 0.982 1.85 0.3 0.64", "110 InGa2 0.989 1.81 0.4 1.04", "111 Ga3 0.983 1.96 0.2 0.97", "112 InGa2 0.989 1.75 1.0 0.45", "113 Ga3 0.987 1.75 0.3 1.12", "114 Ga2 0.992 1.64 0.6 0.42", "115 Ga3 1.003 1.88 0.3 1.20", "116 In2Ga 0.969 2.44 0.8 0.49", "117 InGa2 0.974 2.30 0.3 0.19", "118 InGa2 0.976 2.28 0.3 1.29", "119 InGa2 1.019 1.72 0.3 0.95", "120 InGa2 1.030 1.50 0.3 0.90", "121 Ga3 0.976 1.94 0.9 0.76", "122 In2Ga 1.001 1.67 0.3 0.78", "123 Ga3 0.984 2.02 1.0 0.72", "124 Ga3 0.979 2.22 0.4 1.32", "125 InGa2 0.989 1.77 1.3 0.65", "126 Ga3 0.994 1.75 0.4 0.83", "127 Ga3 0.998 1.72 0.6 0.81", "128 InGa2 0.998 1.61 0.2 0.95", "129 InGa2 0.977 2.22 0.3 0.68", "130 Ga3 0.973 2.06 0.3 1.15", "131 In2Ga 0.990 1.78 0.6 0.11", "132 Ga3 0.985 1.96 0.6 0.83", "133 Ga3 0.970 2.59 0.8 0.75", "134 InGa2 0.981 2.03 1.1 0.85", "135 Ga4 1.002 1.71 0.5 0.93", "136 Ga3 0.979 1.85 0.7 1.28", "137 Ga4 1.006 1.64 0.6 0.81", "138 In2Ga 0.997 1.75 0.4 1.05", "139 Ga3 1.042 1.43 0.8 0.68", "140 Ga3 0.967 2.30 0.6 0.81", "141 In2Ga2 1.028 1.52 0.6 0.73", "142 Ga3 0.995 1.70 1.0 0.80", "143 InGa2 0.995 1.73 0.4 0.74", "144 Ga2 1.041 1.44 0.5 0.40", "145 InGa2 0.968 2.35 0.2 0.27", "146 InGa2 0.971 2.35 0.6 0.62", "147 Ga3 1.011 1.68 0.4 1.41", "148 Ga3 0.992 1.81 0.3 1.16", "149 InGa3 0.973 2.02 1.3 0.98", "150 Ga3 1.002 1.63 0.4 1.15", "151 InGa2 1.003 1.91 0.3 1.29", "152 In2Ga2 0.975 2.04 1.4 0.20", "153 InGa2 0.973 2.42 0.5 0.52", "154 InGa3 0.994 1.68 0.7 0.43", "155 InGa2 1.004 1.72 0.3 0.77", "156 InGa2 1.005 1.55 1.1 0.55", "157 Ga3 0.986 1.91 0.3 0.99", "158 InGa2 0.982 1.94 0.4 0.86", "159 InGa2 0.977 2.27 0.3 1.20", "160 InGa2 0.986 1.93 1.2 1.17", "161 InGa2 0.994 1.93 0.4 1.36", "162 Ga3 1.010 1.59 0.8 0.60", "163 Ga3 1.014 1.65 0.9 0.93", "164 Ga3 0.978 2.27 0.4 1.36", "166 Ga3 1.054 1.40 0.5 0.54", "167 Ga3 1.022 1.53 0.8 1.14", "168 Ga4 0.993 1.64 0.9 0.91", "169 Ga2 0.990 1.76 0.4 0.51", "170 InGa2 0.980 2.18 0.3 1.17", "171 InGa2 0.996 2.00 0.6 0.98", "172 InGa2 1.004 1.72 0.8 0.69", "174 Ga3 0.977 2.21 0.3 1.25", "175 In2Ga2 0.980 2.12 0.7 1.07", "176 InGa2 1.005 1.61 0.4 0.74", "177 InGa2 0.971 2.51 0.3 0.81", "178 Ga3 0.988 2.09 1.2 0.90", "179 Ga4 1.012 1.46 0.4 1.42"], "mean_eV": 0.84, "standard_deviation_eV": 0.32, "mean_by_metals_eV": {"Ga2": "0.44 at 3 sites", "In2Ga": "0.64 at 8 sites", "InGa2": "0.78 at 37 sites", "In2Ga2": "0.87 at 4 sites", "Ga3": "0.95 at 44 sites", "Ga4": "0.96 at 6 sites"}}, "O_on_which_no_minimum_was_kept": {"Ga3": 2, "InGa2": 1}, "cell's_gap_eV": {"r²SCAN": 2.15, "HSE06": 3.26, "DD-PBE0": 4.45, "HISS": 4.27, "HSE06, relaxed": 3.32}, "lowest_at_charge_+1": [{"site": "O 79 (In3Ga)", "its_metals_in_the_perfect_film_(and_how_many_O_each_has)": "Ga at 1.89 Å (4 O), In at 2.14 Å (5 O), In at 2.32 Å (6 O), In at 2.33 Å (6 O)", "hydrogen_is": "a hydroxyl", "hydrogen": [{"nearest_O_Å": 0.969, "next_O_Å": 2.32, "between_those_O_Å": 3.17, "nearest_O's_metals": "In at 2.17 Å (5 O), In at 2.30 Å (5 O), In at 2.40 Å (6 O)", "Bader_charge_e": 0.59}], "H's_wavenumbers_cm⁻¹": [3680, 858, 625], "film's_change": {"furthest_move": "Ga by 1.17 Å", "move_over_0.5_Å": "2 Ga and 2 O", "bonds_broken": "1 In–O and 2 Ga–O", "bonds_made": "3 Ga–O"}, "atoms_within_3.5_Å_xyz": "H 0.00 0.00 0.00; O -0.65 0.34 -0.63; O 0.69 -0.03 2.22; Ga 0.01 1.71 2.10; In -1.41 -1.13 -2.03; In -0.25 2.51 -1.29; O 0.52 2.73 0.63; In -2.82 0.79 0.28; O -1.82 1.29 1.97; O 2.88 0.00 0.90; O -1.26 -2.68 -0.57; O 1.11 1.82 -2.65; In 2.72 -2.01 0.44; O 1.07 -2.99 1.35; O 1.65 -2.81 -1.24", "formation_energy_eV": {"r²SCAN": -0.66, "HSE06": -0.53, "DD-PBE0": -0.09, "HISS": -0.26, "HSE06, relaxed": -0.48}}, {"site": "O 131 (In2Ga)", "its_metals_in_the_perfect_film_(and_how_many_O_each_has)": "Ga at 1.84 Å (4 O), In at 2.10 Å (6 O), In at 2.17 Å (5 O)", "hydrogen_is": "a hydroxyl", "hydrogen": [{"nearest_O_Å": 0.99, "next_O_Å": 1.78, "between_those_O_Å": 2.73, "nearest_O's_metals": "Ga at 1.99 Å (5 O), In at 2.22 Å (6 O), In at 2.32 Å (5 O)", "Bader_charge_e": 0.62}], "H's_wavenumbers_cm⁻¹": [3235, 1045, 867], "film's_change": {"furthest_move": "O by 0.59 Å", "move_over_0.5_Å": "1 O", "bonds_made": "1 Ga–O"}, "atoms_within_3.5_Å_xyz": "H 0.00 0.00 0.00; O 0.05 -0.77 -0.62; O -0.67 1.36 0.94; Ga -1.56 -1.89 -0.26; Ga 0.69 1.31 2.09; O 2.08 0.14 1.49; O -2.41 -0.75 1.03; In -0.70 0.07 -2.65; Ga -0.89 2.62 -0.36; In 1.87 -1.56 -1.61; O -0.49 2.06 -2.13; O -2.23 -1.02 -1.76; O -0.14 0.06 3.29; O -2.62 1.92 -0.80; O 1.21 -0.32 -3.19; Ga -1.82 -0.73 2.85; Ga -3.41 0.63 0.19; O 0.84 3.37 0.11; O 2.17 -2.73 0.06; O -0.75 -3.38 0.47", "formation_energy_eV": {"r²SCAN": -0.54, "HSE06": -0.33, "DD-PBE0": 0.13, "HISS": -0.02, "HSE06, relaxed": -0.29}}, {"site": "O 77 (InGa2)", "its_metals_in_the_perfect_film_(and_how_many_O_each_has)": "Ga at 1.82 Å (4 O), Ga at 2.00 Å (5 O), In at 2.12 Å (6 O)", "hydrogen_is": "a hydroxyl", "hydrogen": [{"nearest_O_Å": 0.973, "next_O_Å": 1.81, "between_those_O_Å": 2.74, "nearest_O's_metals": "Ga at 1.82 Å (4 O), Ga at 2.28 Å (5 O)", "Bader_charge_e": 0.61}], "H's_wavenumbers_cm⁻¹": [3516, 1038, 616], "film's_change": {"furthest_move": "In by 1.17 Å", "move_over_0.5_Å": "1 In, 1 Ga and 1 O", "bonds_broken": "2 In–O", "bonds_made": "1 In–O and 3 Ga–O"}, "atoms_within_3.5_Å_xyz": "H 0.00 0.00 0.00; O 0.34 0.64 0.65; O -0.88 -0.66 -1.43; Ga -0.47 0.64 2.29; Ga 0.26 0.35 -2.50; O 1.94 0.65 -1.77; Ga -2.59 -0.14 -0.87; O 0.02 -2.72 0.65; Ga -0.30 -2.64 -1.19; O 1.34 -1.94 -1.78; In 2.77 -1.00 -0.55; Ga 2.24 1.63 1.41; O -2.73 -1.43 0.44; O -0.94 -0.95 2.92; O 3.10 0.01 1.20; O 0.97 1.76 2.83; O 2.15 2.74 -0.07; O -1.00 1.85 -2.79", "formation_energy_eV": {"r²SCAN": -0.44, "HSE06": -0.2, "DD-PBE0": 0.29, "HISS": 0.17, "HSE06, relaxed": -0.15}}], "lowest_H⁻_at_charge_−1,_from_169_starts": [{"hydrogen_is": "H on metal", "hydrogen": [{"nearest_O_Å": 2.439, "its_metals": "Ga at 1.53 Å (3 O)", "Bader_charge_e": -0.37}], "H's_wavenumbers_cm⁻¹": [2075, 821, 523], "film's_change": {"furthest_move": "O by 0.74 Å", "move_over_0.5_Å": "2 O", "bonds_broken": "1 Ga–O", "bonds_made": "1 Ga–O"}, "atoms_within_3.5_Å_xyz": "H 0.00 0.00 0.00; Ga -1.17 0.79 -0.60; O 1.10 -2.17 -0.14; Ga 1.75 -1.13 -1.49; O 0.47 -0.28 -2.52; O -2.00 1.35 1.02; O 1.33 1.26 1.93; O 2.56 0.54 -0.70; O -0.70 2.24 -1.71; Ga 2.20 1.93 0.49; O -2.56 0.04 -1.52; O 0.38 -1.56 2.62; In -0.56 1.70 2.63; Ga 0.75 1.57 -2.77; Ga 1.77 -2.31 1.57; Ga -0.27 -3.23 -0.88; O -1.51 -3.03 0.47", "formation_energy_eV": {"r²SCAN": 0.53, "HSE06": 0.37, "DD-PBE0": -0.15, "HISS": -0.09, "HSE06, relaxed": 0.33}}, {"hydrogen_is": "H on metal", "hydrogen": [{"nearest_O_Å": 2.153, "its_metals": "Ga at 1.52 Å (3 O)", "Bader_charge_e": -0.39}], "H's_wavenumbers_cm⁻¹": [2133, 880, 631], "film's_change": {"furthest_move": "Ga by 1.28 Å", "move_over_0.5_Å": "1 Ga", "bonds_broken": "2 Ga–O", "bonds_made": "1 Ga–O"}, "atoms_within_3.5_Å_xyz": "H 0.00 0.00 0.00; Ga 0.96 -1.07 -0.49; O -0.96 1.31 1.42; Ga 0.74 0.83 1.93; O -0.06 1.47 -1.91; O 1.78 -0.73 1.73; Ga -1.36 0.22 -2.24; O -2.04 -1.25 -1.29; O 0.28 -2.71 -0.08; O 0.66 -1.02 -2.47; O 1.99 1.72 0.86; O 2.74 -0.59 -0.76; Ga -1.51 2.82 0.55; Ga 1.39 0.70 -2.92; Ga 3.25 0.29 0.83; In 1.63 2.95 -0.81", "formation_energy_eV": {"r²SCAN": 0.93, "HSE06": 0.76, "DD-PBE0": 0.25, "HISS": 0.33, "HSE06, relaxed": 0.72}}], "level_(+1/−1)_with_H⁻_alone_at_−1,_from_the_conduction_edge_eV": {"r²SCAN": 0.59, "HSE06": 0.45, "DD-PBE0": -0.03, "HISS": 0.09, "HSE06, relaxed": 0.4}, "methods_agree_on_its_sign": false, "lowest_hydroxyls_beside_two_trapped_electrons_at_charge_−1,_from_366_starts": [{"hydrogen_is": "a hydroxyl", "hydrogen": [{"nearest_O_Å": 1.032, "next_O_Å": 1.49, "between_those_O_Å": 2.52, "nearest_O's_metals": "Ga at 1.88 Å (5 O), Ga at 1.97 Å (3 O)", "Bader_charge_e": 0.65}], "trapped_electrons": {"of_the_highest_filled_level": "In with 4 O has 18% (and gains 0.63 e), Ga with 3 O has 18% (and gains 0.56 e)", "closest_of_those_metals": "In–Ga at 2.56 Å, against 3.34 in the perfect film"}, "H's_wavenumbers_cm⁻¹": [2449, 1282, 1102], "film's_change": {"furthest_move": "O by 1.56 Å", "move_over_0.5_Å": "5 O and 1 Ga", "bonds_broken": "1 In–O and 3 Ga–O", "bonds_made": "3 Ga–O"}, "atoms_within_3.5_Å_xyz": "H 0.00 0.00 0.00; O 0.52 0.63 0.63; O -0.57 -0.94 -1.00; Ga 2.17 1.00 -0.37; Ga 0.64 0.17 2.45; O -0.60 -1.49 2.28; Ga 0.24 -2.60 -1.08; Ga -1.55 -0.19 -2.38; O 1.79 0.73 -2.17; Ga -2.41 -1.44 1.32; O 3.12 -0.46 0.27; O -2.62 1.94 0.42; O -0.43 2.89 -1.73", "formation_energy_eV": {"r²SCAN": 0.62, "HSE06": 0.3, "DD-PBE0": -0.2, "HISS": -0.05, "HSE06, relaxed": 0.26}, "notes": ["The film doesn't go back once this form is undone, but in r²SCAN stays 0.14 eV over where it began, which could hide a gain of its own."]}, {"hydrogen_is": "a hydroxyl", "hydrogen": [{"nearest_O_Å": 0.997, "next_O_Å": 1.69, "between_those_O_Å": 2.67, "nearest_O's_metals": "Ga at 2.00 Å (5 O), Ga at 2.04 Å (5 O)", "Bader_charge_e": 0.61}], "trapped_electrons": {"of_the_highest_filled_level": "In with 3 O has 22% (and gains 0.67 e), In with 4 O has 16% (and gains 0.51 e)", "closest_of_those_metals": "In–In at 2.77 Å, against 3.15 in the perfect film"}, "H's_wavenumbers_cm⁻¹": [3075, 1212, 963], "film's_change": {"furthest_move": "O by 1.24 Å", "move_over_0.5_Å": "4 O, 1 In and 1 Ga", "bonds_broken": "3 In–O and 1 Ga–O", "bonds_made": "1 In–O and 2 Ga–O"}, "atoms_within_3.5_Å_xyz": "H 0.00 0.00 0.00; O 0.92 -0.03 -0.39; O -1.60 0.30 0.45; Ga 1.01 1.89 -1.06; Ga 2.21 -1.23 0.56; O -1.40 -2.04 -0.81; O -0.24 0.98 2.45; In -0.93 -1.00 2.34; Ga -2.58 -0.61 -0.74; Ga -1.37 2.00 1.31; O -0.22 2.76 -0.01; O 1.05 -1.71 2.07; In 0.34 -2.10 -1.98; O 0.23 1.39 -2.70; O 1.76 -2.72 -0.57", "formation_energy_eV": {"r²SCAN": 0.92, "HSE06": 0.76, "DD-PBE0": 0.33, "HISS": 0.69, "HSE06, relaxed": 0.73}}, {"hydrogen_is": "a hydroxyl", "hydrogen": [{"nearest_O_Å": 0.974, "next_O_Å": 1.74, "between_those_O_Å": 2.6, "nearest_O's_metals": "Ga at 2.00 Å (5 O), In at 2.18 Å (6 O)", "Bader_charge_e": 0.6}], "trapped_electrons": {"of_the_highest_filled_level": "Ga with 3 O has 25% (and gains 0.68 e), In with 4 O has 17% (and gains 0.49 e)", "closest_of_those_metals": "Ga–In at 2.61 Å, against 3.41 in the perfect film"}, "H's_wavenumbers_cm⁻¹": [3486, 1036, 725], "film's_change": {"furthest_move": "O by 1.72 Å", "move_over_0.5_Å": "6 O, 3 Ga and 1 In", "bonds_broken": "2 In–O and 1 Ga–O", "bonds_made": "2 In–O and 3 Ga–O"}, "atoms_within_3.5_Å_xyz": "H 0.00 0.00 0.00; O -0.68 -0.06 0.69; O 0.32 0.27 -1.69; In -1.27 -1.20 -1.77; Ga -0.23 1.20 2.18; In 0.09 2.40 -1.01; O 0.61 2.45 1.08; In -2.77 0.58 0.64; O 0.75 -0.18 2.91; O -1.19 -2.84 -0.25; O -1.97 2.35 -0.34; O 2.89 -0.14 1.43; O -3.08 -0.68 -0.96; O -2.07 1.23 2.45", "formation_energy_eV": {"r²SCAN": 1.0, "HSE06": 0.72, "DD-PBE0": 0.21, "HISS": 0.4, "HSE06, relaxed": 0.68}}], "that_level_with_the_lower_of_H⁻_and_a_hydroxyl_beside_two_trapped_electrons_eV": {"r²SCAN": 0.59, "HSE06": 0.41, "DD-PBE0": -0.05, "HISS": 0.09, "HSE06, relaxed": 0.37}, "methods_agree_on_that_one's_sign": false, "notes": ["The defect was undone at 40 minima of charge +1, and the film gained under 0.05 eV at each."], "run_times": ["rough r²SCAN relaxations of a search, in our DFT code, 180 runs (180 to 181 atoms): 108 to 3,738 s each on 4 vCPUs (AMD EPYC, Intel Xeon).", "r²SCAN single points at the search's sites, with the search for lower states, in our DFT code, 5 runs (181 atoms): 1,152 to 4,908 s each on 8 vCPUs (AMD EPYC, Intel Xeon).", "r²SCAN relaxation and single point, in our DFT code, 15 runs (180 to 181 atoms): 171 to 596 s each on 8 vCPUs (AMD EPYC, Intel Xeon).", "single points in HSE06, DD-PBE0, HISS, with the search for lower states, in our DFT code, 25 runs (180 to 181 atoms): 40 to 72 s each on one H100.", "HSE06 relaxation and single point, in our DFT code, 13 runs (180 to 181 atoms): 22 to 58 s each on one H100.", "rough r²SCAN relaxations of a search, in our DFT code (180 atoms): 43 s on 8 vCPUs (AMD EPYC).", "single points in r²SCAN, HSE06, DD-PBE0, HISS, with the search for lower states, in our DFT code (180 atoms): 133 s on one H100.", "single points in HSE06, with the search for lower states, in our DFT code (180 atoms): 40 s on one H100.", "the whole cell's rough r²SCAN force constants, by finite differences, in our DFT code, 19 runs (181 atoms): 146 to 257 s each on one H100.", "r²SCAN saddle search and single point, in our DFT code, 12 runs (181 atoms): 223 to 481 s each on 8 vCPUs (AMD EPYC, Intel Xeon).", "HSE06 saddle search and single point, in our DFT code, 12 runs (181 atoms): 29 to 40 s each on one H100.", "the molecule H₂ in each method, in our DFT code (2 atoms): 52 s on one H200.", "r²SCAN force constants by finite differences, in our DFT code, 12 runs (181 atoms): 201 to 845 s each on 8 vCPUs (AMD EPYC, Intel Xeon)."]}